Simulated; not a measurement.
{"formula": "Sr2DyNbO6", "space_group": "P2_1/c", "property": "point defect", "of": {"defect": "Nb vacancy"}, "method": {"name": "DD-RSH-CAM supercell at one k-point, with the atoms held where r²SCAN left them after a search in PBEsol, and corrected for its size", "program": "VASP 6.6.1, with our DFT code for the band gap and the permittivities, and pydefect 0.10.1 for the correction"}, "notes": ["Charges from +3 to −5 were calculated, in a supercell of 80 atoms whose images lie 11.6 Å apart. There, at one mean-value k-point, away from Γ, VASP relaxed 82 defect structures with PBEsol, and then, with r²SCAN, the best at each charge that the defect held. A relaxation stops, often at its first step in the second functional, once it is predicted to gain under 4 meV more in the first or 8 meV in the second, and that gain is counted. One that runs out of steps may have up to 50 meV left. The size correction (after Kumagai and Oba) uses a static permittivity of 29 to 35 by axis.", "Only the nearest neighbours are listed, so longer bonds may be left out.", "The remaining notes are on the crystal's structure and ground state.", "Dy is calculated as trivalent, with its 4f electrons held in the core, so their moment and levels are left out. Its PAW file is pslibrary's, regenerated with an added f projector that was set by agreement with VASP.", "The gap in r²SCAN is usually too narrow, but the 4f levels that are left out, above all Pr's and Tb's, can really lie inside a wide gap, and make the real one narrower still."], "caution": "Some of these results are doubtful; see the notes after them.", "structure": {"cell": {"a": 5.806, "b": 5.887, "c": 10.067, "beta": 125.01}, "sites": [["Sr", "4e", 0.2583, 0.0375, 0.7496], ["Dy", "2a", 0, 0, 0], ["Nb", "2d", 0.5, 0, 0.5], ["O", "4e", 0.1837, 0.0243, 0.2654], ["O", "4e", 0.2676, 0.6968, 0.0416], ["O", "4e", 0.351, 0.2253, 0.0453]], "relaxed_in": "r²SCAN", "starting_structure": "a calculated one from the Open Quantum Materials Database"}, "values": {"host_band_gap_eV": 6.16, "stable_charges": null, "transition_levels": [{"charges": "+2/-1", "above_valence_band_eV": null, "below_conduction_band_eV": null}, {"charges": "-1/-3", "above_valence_band_eV": 3.18, "below_conduction_band_eV": 2.98}, {"charges": "-3/-5", "above_valence_band_eV": 3.22, "below_conduction_band_eV": 2.94}]}, "ground_state": {"method": "r²SCAN", "program": "our DFT code", "energy_above_hull_meV_per_atom": 0, "magnetic_order_without_4f_moments": "none"}, "notes_on_the_results": {"notes": ["VASP then ran DD-RSH-CAM on ten of the defect's structures and on the perfect cell, with the atoms held. Those are the states that were stable in r²SCAN or might become so, and the hybrid hasn't tested any other charge. The valence-band top is the perfect cell's highest level, moved by r²SCAN's step from its k-point to the true top, and the gap of 6.2 eV is DD-RSH-CAM's by our DFT code. The 4f electrons of Dy are held in the core, so any band edge, level or trapping that they would bring is left out. DD-RSH-CAM's share of exact exchange falls from 100% at short range to 24% at long range, which is the inverse of the crystal's electronic permittivity, and is half way between at 0.3 Å. Where a band edge is made of d levels whose shell isn't full, DD-RSH-CAM's gap can be far too wide: by 1 to 3 eV in the monoxides from MnO to NiO (Liu et al., 2020, J. Phys.: Condens. Matter 32, 015502). In our tests it is 0.7 eV too wide in TiO₂, whose shell is empty, and in LiCoO₂, whose cobalt has no moment, it is 6.5 eV where HSE06 gives 4.2.", "The study in r²SCAN has these doubts. The closed shell at a charge of +1 came out unstable beside a stable open one, from whose structure it wasn't started. So a lower form or spin of it may have been missed, and its energy and levels aren't settled. With the Fermi level at the conduction-band bottom, Dy on Nb's site and a distant vacancy of Dy together cost 3.5 eV less, so there this vacancy may turn into such a pair. The hybrid ran only on its structures, so a level beside a charge of +1 isn't settled here either.", "As the Fermi level rises through the gap, the defect's charge seems to go from +2 to −1, then −3, then −5. (+2/−1) isn't settled, and came out 2.72 eV above the valence-band top and 3.44 eV below the conduction-band bottom. It takes more than one electron at once (negative U), and there the charge +1 lies 2.24 eV higher and 0 lies 0.02 eV higher. (−1/−3) lies 3.18 eV above the valence-band top and 2.98 eV below the conduction-band bottom. It takes more than one electron at once (negative U), and there the charge −2 lies 0.71 eV higher. (−3/−5) lies 3.22 eV above the valence-band top and 2.94 eV below the conduction-band bottom. It takes more than one electron at once (negative U), and there the charge −4 lies 0.40 eV higher.", "Counting from the valence-band top, the study from r²SCAN's energies, in HSE06's gap of 4.9 eV, has (+3/+2) at 0.77 eV; (+2/0) at 1.63 eV; (0/−1) at 2.00 eV; (−1/−3) at 2.23 eV; (−3/−5) at 2.34 eV. That puts (+3/+2) 4.11 eV, (+2/0) 3.24 eV, (0/−1) 2.87 eV, (−1/−3) 2.64 eV and (−3/−5) 2.53 eV below HSE06's conduction-band bottom. Not all of that study's levels are settled.", "At a charge of −5, its 6 nearest O (at first 2.00 Å away) move about 0.25 Å outwards. At a charge of −3, one Sr atom nearby moves 1.1 Å towards the site, and then has 4 O at 2.36 to 2.58 Å, while 2 other Sr atoms move 0.6 to 0.8 Å towards the site, and two O have formed a bond of 1.50 Å. At a charge of −1, one O atom nearby moves 1.7 Å, and then has 2 O at 1.47 Å. At a charge of +2, with one unpaired electron and 93% of the atoms' spin on two O, one O atom nearby moves 1.7 Å, and then has 2 O at 1.45 Å, while one other O atom moves 1.0 Å, and 5 atoms have between them formed 3 O–O bonds of 1.35 to 1.46 Å.", "At a charge of +3, DD-RSH-CAM leaves a force of 2.9 eV/Å, net of any in the perfect cell, on an atom of a localised state that misses being stable by 0.03 eV, so that state might gain up to some tenths of an eV by relaxing.", "At a charge of −3 or above, the vacancy's holes can bond the anions around it in many ways. So further starting structures brought those anions together, or moved one towards the empty site. The most promising new structures, if any, were also relaxed in r²SCAN, and count where it finds them clearly lower. A still lower one isn't ruled out. At a charge of −5 the correction for the cell's size is 2.7 eV. It takes the charge as a point, and hasn't been tested here at so high a charge, so what rests on that state is less sure than usual."], "on_the_method": {"known_error": "This sort of defect wasn't checked systematically, but donors' levels deeper than 0.1 eV were 0.4 eV from measured ones on average, and anion vacancies' 0.2 eV."}}, "run_times": {"this_property": ["Our DFT code, r²SCAN DFPT permittivity and Born charges with their ground state (20 atoms, 36 k-points, 144-point k-mesh for the field's response in a reduced basis): 2.3 min on 16 vCPUs (AMD EPYC).", "Our DFT code, RPA@r²SCAN dielectric matrix at one q-point with its ground state (20 atoms, 2 k-points, 1,176 empty bands, 150 eV screening cutoff): 28 s on 16 vCPUs (AMD EPYC).", "Our DFT code, DD-RSH-CAM single point (20 atoms, 24 k-points): 47 s on 16 vCPUs (AMD EPYC).", "Our DFT code, DD-RSH-CAM's screened stand-in single point with band energies (20 atoms, 24 k-points, bands at 5 k-points): 2.1 min on 16 vCPUs (AMD EPYC).", "Our DFT code, r²SCAN single point (20 atoms, 36 k-points): 15 s on 4 vCPUs (AMD EPYC).", "Our DFT code, HSE06 single point with band energies (20 atoms, 24 k-points, bands at 5 k-points): 1.9 min on 16 vCPUs (AMD EPYC).", "Our DFT code, r²SCAN single point with band energies (20 atoms, 64 k-points, bands at 4 k-points): 21 s on 4 vCPUs (AMD EPYC).", "Our DFT code, r²SCAN DFPT Γ-point phonons, permittivity and Born charges with their ground state (20 atoms, 36 k-points, 144-point k-mesh for the field's response in a reduced basis): 8.5 min on 16 vCPUs (AMD EPYC).", "pydefect, finite-size charge corrections, 108 runs: 1 to 5 s each on 4 vCPUs, summing to 4.8 min.", "Its runs, timed or not, include those on the perfect crystal, and the semilocal search for the defect's structures."]}}